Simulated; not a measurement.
{"formula": "RbAsF4", "space_group": "P2_1", "property": "spin–orbit splittings at the band edges", "method": {"name": "r²SCAN with spin–orbit coupling", "program": "dft", "known_error": "In our tests on 11 semiconductors with no atom heavier than tellurium, r²SCAN's split-off energies were typically 5% under the measured ones (in Carrier and Wei, arXiv:cond-mat/0403409), while its gaps are usually too narrow, and its spin splittings have had only one test against measurement (Sakano et al., arXiv:1205.3005)."}, "notes": ["The bands, and so the gap, were made self-consistent with spin–orbit coupling, with no atom moved.", "Coordinates of k are in the reciprocal axes of the conventional cell.", "The remaining notes are on the crystal's structure and ground state.", "The gap of a halide in r²SCAN is typically 25 to 35% too narrow, by our tests."], "structure": {"cell": {"a": 6.195, "b": 4.695, "c": 8.106, "beta": 111.36}, "sites": [["Rb", "2a", 0.0983, 0, 0.2837], ["As", "2a", 0.4526, 0.007, 0.8067], ["F", "2a", 0.1327, 0.9969, 0.6534], ["F", "2a", 0.2177, 0.4707, 0.0864], ["F", "2a", 0.4478, 0.6343, 0.7717], ["F", "2a", 0.493, 0.5928, 0.3853]], "relaxed_in": "r²SCAN", "starting_structure": "a calculated one from the Alexandria database"}, "values": {"r²SCAN_gap_without_the_coupling_eV": 5.2, "r²SCAN_gap_with_the_coupling_eV": 5.19, "valence_top_at": "near k = (0.17, 0.25, −0.08)", "conduction_bottom_at": "near k = (0, 0.38, 0.5)", "valence_spin_splitting_meV": 2, "conduction_spin_splitting_meV": 11}, "ground_state": {"method": "r²SCAN", "program": "dft", "energy_above_hull_meV_per_atom": 0, "magnetic_order": "none"}, "notes_on_the_results": {"notes": ["Without the coupling, neither edge is a threefold level that lies clear of the other bands, so no split-off energy is given.", "Spins at the valence edge: the band's two branches lie 1.7 meV apart. The edge is a valley away from the k-points at which time reversal makes them meet, so it has no linear coefficient.", "Spins at the conduction edge: the band's two branches lie 11 meV apart. The edge lies 0.167 Å⁻¹ from the zone-boundary point k = (0, 0.5, 0.5), where time reversal makes them meet, and 143 meV lower than the band there. That is more than the splitting, so the edge has been moved by something else, and no linear coefficient describes it."]}, "run_times": {"this_property": ["r²SCAN+SOC single point with band energies (12 atoms, 40 k-points, with a search for the band edges over many further k-points): 25 s on 16 vCPUs (AMD EPYC)."]}}